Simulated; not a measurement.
{"formula": "RbFeF4", "space_group": "Pmmn", "property": "magnetic ground state among collinear orders", "method": {"name": "r²SCAN+U (U = 2.5 eV on Fe)", "program": "dft", "known_error": "On oxides and halides with a U in our tests, it told rightly whether a magnet has a net moment or is an antiferromagnet in 158 of 184, missed measured ordered moments by 0.3 μB on average, and gave an order to 10 of 11 that really have none. Its competing phases and elements may have used any of our builds. Put on one zero, their energies agreed within 0.13 meV per atom in nine of ten, but about one magnetic run in fifty ended in another state."}, "notes": ["The moments are spins alone, and a site's is that within a sphere whose radius is about 0.4 of its atom's shortest bond.", "A label such as F3 counts that element's sites, in the structure's order.", "In our tests on five chlorides and bromides, the gap in r²SCAN with a U was up to 1.5 eV too narrow. We have tested no fluoride, whose gap may be several eV too narrow."], "caution": "Some of these results are doubtful; see the notes after them.", "values": {"magnetic_order": "antiferromagnetic", "kind_of_order_is_decided_in_this_method": true, "net_moment_μB_per_formula_unit": 0.0, "site_moments_μB": {"Fe": [4.02, -4.02], "F3": [0.11, -0.11]}, "list_of_orders": [{"order": "the ground state's order (spins opposed in all of the Fe–Fe pairs at 3.80 Å and all at 6.34 Å)", "energy_meV_per_magnetic_atom": -80}, {"order": "spins opposed in all of the Fe–Fe pairs at 3.80 Å and none at 6.34 Å", "energy_meV_per_magnetic_atom": -79}, {"order": "spins opposed in 3/4 of the Fe–Fe pairs at 3.80 Å and all at 6.34 Å", "energy_meV_per_magnetic_atom": -61}, {"order": "spins opposed in 3/4 of the Fe–Fe pairs at 3.80 Å and none at 6.34 Å", "energy_meV_per_magnetic_atom": -61}, {"order": "parallel spins", "energy_meV_per_magnetic_atom": 0}]}, "structure": {"origin_choice": 2, "cell": {"a": 7.593, "b": 7.616, "c": 6.34}, "sites": [["Rb", "2a", 0.25, 0.25, 0.4564], ["Rb", "2b", 0.25, 0.75, 0.4861], ["Fe", "4c", 0, 0, 0], ["F", "4e", 0.25, 0.5524, 0.0549], ["F", "4f", 0.0475, 0.25, 0.0506], ["F", "8g", 0.0395, 0.0252, 0.7087]], "relaxed_in": "r²SCAN+U (U = 2.5 eV on Fe)", "starting_structure": "a calculated one from the Materials Project"}, "ground_state": {"method": "r²SCAN+U", "program": "dft", "energy_above_hull_meV_per_atom": 0}, "notes_on_the_results": {"notes": ["By their coarse meshes of k-points, the list's energies can be several meV off.", "The crystal's relaxation began in space group P2_12_12 with 24 atoms in the primitive cell, and ended within 0.03 Å of the higher symmetry of space group Pmmn.", "Spins are opposed in all of the Fe–Fe pairs at 3.80 Å and in none at 5.38 Å. The pairs that F bridges at over 140° are Fe–F–Fe at 3.80 Å (149 to 152°), all opposed.", "This is the lowest state found from 22 collinear starts. The list's distances and energies, per Fe, are from rougher runs with fewer k-points, on the structure relaxed from parallel spins. With the two compared states relaxed and with the full k-points, this state lies 83 meV per Fe below parallel spins. The list leaves out further states, from −42 up."]}}